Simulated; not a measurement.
{"formula": "VFeRh14", "space_group": "P4/mmm", "property": "orbital make-up of the electronic states", "method": {"name": "r²SCAN, with Löwdin's projections of the states", "program": "our DFT code", "known_error": "In our tests on 61 crystals, our DFT code and VASP agreed within 0.05 eV on a centre and 1 point on a share nine times in ten, but another choice of orbitals often changes a share by 10 to 60% of itself, and typically moves a centre by 0.1 eV, or by 0.3 for an early metal's d and 0.7 for a metal's p."}, "notes": ["Our DFT code projects the states on free atoms' orbitals, made orthogonal by Löwdin's method, and our own script averages over energy, so counts and shares are approximate.", "A shell's centre is the mean energy of the middle 80% of its filled states, over all its element's atoms, and its marks are the means around their 10% and 90% points. Its count includes its share of the bonds, so a formally empty shell has one too.", "Energies are from the Fermi level, and states are counted down to −12 eV, or −17 for V 3d. A shell may have gaps between its marks, so its centre is a mean and needn't be a level. Weight in a distant band can pull a mark far out, and the centre too.", "Densities of states are of both spins, and are converged to about 5%, except beside narrow peaks and in dips. Those at the Fermi level are averaged over about 0.1 eV, so beside a steep edge they take in its tail.", "The rest of the states lies in shells that aren't named, such as most elements' outer s, or in no orbital, as between the atoms. Most metals' empty p shells aren't projected on, so their neighbours' counts and shares take in part of that weight.", "The remaining notes are on the crystal's structure and ground state.", "r²SCAN puts the magnetic metals Cr, Fe and Co too low in energy beside many of their compounds, so one that has been made can seem unstable, most of all where that element is among its competing phases.", "r²SCAN can give a metal moments that are too large, or that the real one lacks, and can choose the wrong order."], "values": {"filled_shells": {"V 3d": {"electrons_per_atom": 3.7, "centre_eV": -2.36, "lower_mark_eV": -5.1, "upper_mark_eV": -0.4}, "Fe 3d": {"electrons_per_atom": 6.4, "centre_eV": -3.65, "lower_mark_eV": -5.5, "upper_mark_eV": -1.0}, "Rh 4d": {"electrons_per_atom": 8.2, "centre_eV": -3.08, "lower_mark_eV": -5.4, "upper_mark_eV": -0.7}}, "states_at_the_fermi_level_per_eV_per_atom": 1.09, "mean_states_per_eV_per_atom_in_ranges_from_the_fermi_level": {"−1.5 to 0 eV": 1.28, "−0.3 to 0 eV": 1.05, "0 to 0.3 eV": 1.09, "0 to 1.5 eV": 1.14}, "shares_at_the_fermi_level_percent": {"Rh 4d": 87, "V 3d": 5, "Fe 3d": 3, "the rest": 5}, "states_at_the_fermi_level_per_eV_per_atom_of_its_element": {"V 3d": 0.83, "Fe 3d": 0.54, "Rh 4d": 1.08}}, "structure": {"cell": {"a": 5.359, "c": 7.57}, "sites": [["V", "1a", 0, 0, 0], ["Fe", "1c", 0.5, 0.5, 0], ["Rh", "1b", 0, 0, 0.5], ["Rh", "1d", 0.5, 0.5, 0.5], ["Rh", "2e", 0, 0.5, 0.5], ["Rh", "2f", 0, 0.5, 0], ["Rh", "8r", 0.2488, 0.2488, 0.2463]], "relaxed_in": "r²SCAN", "starting_structure": "a calculated one from the Alexandria database"}, "ground_state": {"method": "r²SCAN", "program": "our DFT code", "energy_above_hull_meV_per_atom": 18, "magnetic_order": "antiferromagnetic"}, "notes_on_the_results": {"notes": ["Within 1.5 eV of the Fermi level the density of states, per eV and atom and averaged over about 0.1 eV, is highest (1.60) at −1.40 eV. Within 1.5 eV of the Fermi level it is lowest (0.92) at the upper end of that range."]}, "run_times": {"this_property": ["Our DFT code, r²SCAN single point with density of states (32 atoms, 5×5×5 k-mesh, 9×9×9 k-mesh for the density of states, spin-polarised): 88 s on 16 vCPUs (AMD EPYC)."]}}